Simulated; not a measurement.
{"formula": "TlBa2YCu2O7", "space_group": "P4/mmm", "property": "refractive index and optical absorption", "method": {"name": "r²SCAN by independent particles, moved to HSE06's gap, without excitons, local fields, phonons or spin–orbit coupling", "program": "dft", "known_error": "We have no test on magnets, and in our tests on 54 other crystals with direct gaps over 1.2 eV, it missed the refractive index measured below the gap by 3% on average."}, "notes": ["The onsets share the error of HSE06's gap. In our tests on nine magnetic oxides of copper, HSE06's gap was always wider than the measured one, by 1.4 eV on average.", "The remaining notes are on the crystal's structure and ground state.", "r²SCAN can choose the wrong magnetic order, or give one to a crystal that really has none."], "caution": "Some of these results are doubtful; see the notes after them.", "structure": {"cell": {"a": 3.842, "c": 12.591}, "sites": [["Tl", "1a", 0, 0, 0], ["Ba", "2h", 0.5, 0.5, 0.207], ["Y", "1d", 0.5, 0.5, 0.5], ["Cu", "2g", 0, 0, 0.3737], ["O", "1c", 0.5, 0.5, 0], ["O", "2g", 0, 0, 0.1649], ["O", "4i", 0, 0.5, 0.3865]], "relaxed_in": "r²SCAN", "starting_structure": "a calculated one from the Materials Project"}, "values": {"refractive_index_at_long_wavelengths": 2.34, "electronic_permittivity": 5.46, "refractive_index_at_589_nm": 2.56, "refractive_index_at_589_nm_by_polarisation": {"across c": 2.7, "along c": 2.28}, "birefringence_at_long_wavelengths": 0.224, "birefringence_at_589_nm": 0.414, "abbe_number": null, "onset_of_direct_absorption_at_1_per_μm_eV": 2.65, "onset_above_band_gap_eV": 0.18, "onset_of_direct_absorption_at_10_per_μm_eV": 3.01, "direct_absorption_at_589_nm_per_μm": 0, "efficiency_of_an_ideal_solar_cell_0.5_μm_thick_by_direct_absorption_percent": 8.7}, "ground_state": {"method": "r²SCAN", "program": "dft", "energy_above_hull_meV_per_atom": 0, "magnetic_order": "antiferromagnetic"}, "notes_on_the_results": {"notes": ["Every transition is moved up by 1.77 eV, which makes the least direct gap 2.63 eV, as in HSE06. The band gap in HSE06 is 2.47 eV, and without phonons nothing is absorbed between the two.", "The transition across r²SCAN's least direct gap is forbidden or nearly so: its Kane energy 2|p|²/m is under 0.01 eV. No transition at that point up to 3.0 eV higher has a mean Kane energy of 1 eV.", "The polarisations' onsets lie close together: their spread, from where one reaches 1 per μm to where all do, is 0.06 eV.", "Up to 10 eV, the mean ε₂, smoothed, has peaks of 10 at 3.1 eV, 3.2 at 4.4 eV and 4.3 at 5.4 eV.", "The mean index rises by 0.3137 from 656 to 486 nm, for an Abbe number of 5.0, which doesn't count, since the crystal absorbs at or near those wavelengths.", "Sunlight (AM1.5G) offers 6.6 mA/cm² above the band gap of 2.47 eV, of which a film 500 nm thick on a mirror, with no reflection at its front, absorbs 4.4 by direct transitions. With only the radiative loss of a perfect absorber with that gap, a film's efficiency would be 8.7%. That is as uncertain as the absorption near the edge.", "The shift exceeds the gap that it corrects, so the strength of the absorption near the edge is uncertain. Where that absorption is strong, the index is uncertain too, even at long wavelengths. In a magnet one shift for all transitions is crude, and those within an ion's own shell, which colour many such crystals, are missing. If p, d or f levels of Tl form a band edge, spin–orbit coupling mixes them, which can brighten a weak or forbidden transition, though not one that parity forbids.", "The remaining notes are on the crystal's structure and ground state.", "Without a U, the gap in r²SCAN of a compound with moments on an open d shell can be several times too narrow."]}, "run_times": {"this_property": ["HSE06 single point with band energies (26 atoms, 18 k-points, bands at 5 k-points, spin-polarised): 52 s on 16 vCPUs (AMD EPYC).", "r²SCAN single point with independent-particle optics, 2 runs (26 atoms, 100 k-points, spin-polarised): 21 s (1 k-point for the optics, 64 empty bands) and 14 min (109 empty bands) on 16 vCPUs (AMD EPYC).", "Together these used 3.9 vCPU-hours."]}}